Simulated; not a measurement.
{"formula": "CsRb2CdH5", "space_group": "I4/mcm", "property": "point defect", "of": {"defect": "In on Cd's site"}, "method": {"name": "r²SCAN supercell at one k-point, searched from several starting structures in PBEsol, corrected for its size, and set against HSE06's band edges", "program": "VASP 6.6.1, with our DFT code for the band edges and the permittivity, and pydefect 0.10.1 for the correction"}, "notes": ["Charges from +1 to −1 were calculated, in a supercell of 72 atoms whose images lie 11.4 Å apart. There, at one mean-value k-point, away from Γ, VASP relaxed eleven defect structures with PBEsol, and then, with r²SCAN, the best at each charge that the defect held. A relaxation stops, often at its first step in the second functional, once it is predicted to gain under 4 meV more in the first or 8 meV in the second, and that gain is counted. One that runs out of steps may have up to 50 meV left. The size correction (after Kumagai and Oba) uses a static permittivity of 7.4 to 8.1 by axis.", "The remaining notes are on the crystal's structure and ground state.", "The gap in r²SCAN is typically 20 to 30% too narrow, by our tests."], "caution": "Some of these results are doubtful; see the notes after them.", "values": {"host_band_gap_eV": 3.79, "stable_charges": [1, 0, -1], "transition_levels": [{"charges": "+1/0", "above_valence_band_eV": 2.75, "below_conduction_band_eV": 1.04}, {"charges": "0/-1", "above_valence_band_eV": 2.82, "below_conduction_band_eV": 0.96}], "formation_energy_with_fermi_level_at_valence_band_top_eV": {"+1": -1.21, "0": 1.54, "-1": 4.36}, "formation_energy_with_fermi_level_in_mid_gap_eV": 0.69, "growth_for_these_energies": {"chemical_potentials_from_elements_at_0_K_eV": {"In": -0.35, "Cd": -0.09}, "in_equilibrium_with": ["solid Cs₃CdH₅ from the Materials Project", "solid Rb₃Cd₁₆ (structure by analogy)", "solid Cs₂In₃ from the Materials Project", "solid RbH from the Materials Project"]}, "unpaired_electrons": {"+1": 0, "0": 1, "-1": 0}, "capture_of_a_carrier": {"charge_before": 0, "captures": "hole", "zero_phonon_line_eV": 2.75, "relaxation_energy_eV": 1.68, "mean_phonon_energy_meV": 96, "huang_rhys_factor": null, "classical_barrier_to_nonradiative_capture_eV": 0.17, "emission_peak_if_radiative_eV": 1.07, "emission_width_at_300_K_eV": 0.97}}, "structure": {"cell": {"a": 8.079, "c": 12.334}, "sites": [["Cs", "4a", 0, 0, 0.25], ["Rb", "8h", 0.1804, 0.6804, 0], ["Cd", "4b", 0, 0.5, 0.25], ["H", "4c", 0, 0, 0], ["H", "16l", 0.1269, 0.6269, 0.3413]], "relaxed_in": "r²SCAN", "starting_structure": "a calculated one from the Alexandria database"}, "ground_state": {"method": "r²SCAN", "program": "our DFT code", "energy_above_hull_meV_per_atom": 0, "magnetic_order": "none"}, "notes_on_the_results": {"notes": ["Aligned by the mean electrostatic potential, HSE06's valence-band top lies 0.46 eV below r²SCAN's, and its conduction-band bottom 0.16 eV above r²SCAN's, whose gap is 3.16 eV with the supercell's settings. Unless it is said below, a deep level stays put while those edges move, so its depth changes by that edge's shift.", "At a charge of +1, it has 4 H at 1.76 Å, where Cd had 4 H at 1.84 Å. At a charge of 0, with one unpaired electron and 40% of the atoms' spin on one In, it has 4 H at 1.85 to 1.97 Å, where Cd had 4 H at 1.84 Å, and lies 0.3 Å off the site. At a charge of −1, it has 4 H at 1.94 to 2.27 Å, where Cd had 4 H at 1.84 Å, and lies 0.5 Å off the site, and 2 H atoms have moved 0.9 Å off their sites.", "By these energies the crystal can't form from H₂ at 1000 K and 1 bar (−0.71 eV for H), so the growth that needs the least of that gas is taken, whether or not it is the best.", "At a charge of 0 the defect can capture a hole from the valence-band top, which frees 2.75 eV. The atoms then move, by 5.4 amu^½ Å in mass-weighted distance, and give 1.68 eV to phonons, so the emission peaks at 1.07 eV. Of that relaxation, 0.32 eV is the correction for the cell's size, mostly for the ions' polarisation beyond it. The motion and its forces are only those within the cell. By the forces that set off that motion, the phonons' mean energy is 96 meV, and so the Huang–Rhys factor is 17. That makes the band 0.95 eV wide at half its height in the cold, and 0.97 eV at 300 K. The two states' parabolas cross 0.17 eV up, which is the classical barrier to capture without light. Any error in HSE06's gap passes into these energies. Stiff modes rule the phonons' mean energy, and far softer ones the atoms' motion, so that Huang–Rhys factor can't be trusted. The hole is taken from its band's edge, though by this method it first traps itself in this crystal, by 0.23 eV, which would lower the zero-phonon line by as much. In our tests in GaN, this method's emission peaks were 0.15 to 0.9 eV too low.", "With the Fermi level less than 1.21 eV above the valence-band top its energy is below zero, so it would form until it had pushed the Fermi level back.", "The charge 0 is stable by only 0.04 eV, which is within this method's error, so it may not be stable at all. Only the nearest neighbours are listed, so longer bonds may be left out. HSE06 often makes so wide a gap too narrow, by a few tenths of an eV or, in the widest, by over 2 eV, so levels may lie further from one edge or both than is given, and one just inside the true gap may be missed. The edges' error also passes into the formation energies of charged states, and of those with a shallow or localised carrier."], "on_the_method": {"known_error": "Twenty donors' levels were 0.15 eV from measured ones on average, but the seven deeper than 0.1 eV were 0.4 off and the worst 1.4; formation energies were 0.5 eV off for Schottky and Frenkel pairs, nearly all in halides, and a like calculation of neutral oxygen vacancies was 0.8 eV off."}}, "run_times": {"this_property": ["Our DFT code, r²SCAN single point (18 atoms, 3×3×3 k-mesh): 7 s on 4 vCPUs (Intel Xeon).", "Our DFT code, HSE06 single point with band energies (18 atoms, 16 k-points, bands at 1 k-point): 44 s on 16 vCPUs (Intel Xeon).", "Our DFT code, r²SCAN single point with band energies (18 atoms, 75 k-points, bands at 4 k-points): 11 s on 4 vCPUs (Intel Xeon).", "Our DFT code, r²SCAN DFPT Γ-point phonons, permittivity and Born charges with their ground state (18 atoms, 3×3×3 k-mesh, further k-points of its own for the field's response): 42 s on 16 vCPUs (Intel Xeon).", "pydefect, finite-size charge corrections, 12 runs: 1 to 2 s each on 4 vCPUs (AMD EPYC), summing to 23 s.", "Its runs, timed or not, include those on the perfect crystal, and any on an element, but not those behind its hull of competing phases."]}}